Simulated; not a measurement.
{"formula": "Sr2Mg2Au", "space_group": "C2/c", "property": "Bader charges", "method": {"name": "r²SCAN, with Bader's analysis of the density", "program": "our DFT code", "known_error": "In our tests on over 100 crystals, our DFT code's and VASP's mean charges of an element differed by 0.01 e in the median, and by about 0.3 e at most, in perchlorates, where our DFT code's match a calculation with all the electrons."}, "notes": ["A Bader charge is not an oxidation state: in a salt it's usually smaller, and in an alloy it also counts how the atoms share the space.", "Our own script averages the atoms' charges, and gives any maximum of the density on a bond between two like atoms of a non-metal or metalloid to those atoms.", "Electrons between the atoms, as in an electride, count as an atom's unless the density has a maximum there.", "The values leave out spin–orbit coupling."], "values": {"mean_charges_e": {"Sr": 1.21, "Mg": 0.27, "Au": -2.96}, "mean_basin_volumes_Å3": {"Sr": 24.3, "Mg": 25.6, "Au": 54.2}}, "structure": {"cell": {"a": 12.229, "b": 6.924, "c": 7.635, "beta": 107.56}, "sites": [["Sr", "8f", 0.1538, 0.0813, 0.1379], ["Mg", "8f", 0.0961, 0.3997, 0.4648], ["Au", "4e", 0, 0.7172, 0.25]], "relaxed_in": "r²SCAN", "starting_structure": "a calculated one from the Alexandria database"}, "ground_state": {"method": "r²SCAN", "program": "our DFT code", "energy_above_hull_meV_per_atom": 74, "magnetic_order": "none"}, "run_times": {"this_property": ["Our DFT code, r²SCAN single point with Bader charges (10 atoms, 288 k-points): 20 s on 16 vCPUs (Intel Xeon)."]}}